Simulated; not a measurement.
{"formula": "C6H5Cl3KNO5Ru", "space_group": "P-1", "property": "band gap", "method": {"name": "HSE06, without phonons or spin–orbit coupling, but for the values that name the coupling", "program": "dft"}, "notes": ["If this gap lies between the filled and the empty d levels of Ru, excitations within that shell can absorb light far below it.", "Coordinates of k are in the reciprocal axes of the conventional cell."], "values": {"band_gap_eV": 3.22, "gap_type": "indirect, but nearly direct", "valence_top_at": "zone-boundary point k = (0.5, 0, 0)", "conduction_bottom_at": "zone-boundary point k = (0, 0.5, 0.5)", "least_direct_gap_eV": 3.25, "least_direct_gap_at": "zone-boundary point k = (0.5, 0, 0)", "band_gap_with_spin_orbit_eV": 3.19}, "structure": {"cell": {"a": 6.54, "b": 9.567, "c": 10.748, "alpha": 71.52, "beta": 85.38, "gamma": 73.79}, "sites": [["K", "2i", 0.2029, 0.1098, 0.0125], ["Ru", "2i", 0.3242, 0.6721, 0.1906], ["C", "2i", 0.0063, 0.8575, 0.3026], ["C", "2i", 0.0162, 0.2933, 0.4693], ["C", "2i", 0.0781, 0.7172, 0.4066], ["C", "2i", 0.1365, 0.0224, 0.6695], ["C", "2i", 0.1622, 0.1685, 0.4512], ["C", "2i", 0.2753, 0.1604, 0.3256], ["O", "2i", 0.0833, 0.861, 0.1838], ["O", "2i", 0.1335, 0.2177, 0.2174], ["O", "2i", 0.2178, 0.0357, 0.5481], ["O", "2i", 0.2216, 0.6081, 0.3811], ["O", "2i", 0.3368, 0.6042, 0.7592], ["N", "2i", 0.4709, 0.4925, 0.7869], ["H", "2i", 0.0247, 0.6009, 0.6111], ["H", "2i", 0.109, 0.3287, 0.1841], ["H", "2i", 0.1964, 0.9099, 0.7384], ["H", "2i", 0.3555, 0.0408, 0.3356], ["H", "2i", 0.3976, 0.2228, 0.3092], ["Cl", "2i", 0.069, 0.568, 0.1293], ["Cl", "2i", 0.3841, 0.7886, 0.9666], ["Cl", "2i", 0.4625, 0.1969, 0.7464]], "relaxed_in": "r²SCAN+rVV10", "starting_structure": "a measured one from the Crystallography Open Database"}, "ground_state": {"method": "r²SCAN+rVV10", "program": "dft", "energy_above_hull_meV_per_atom": 276, "band_gap_eV": 2.26, "magnetic_order": "none"}, "notes_on_the_results": {"notes": ["The gap with spin–orbit coupling is HSE06's, less the 0.03 eV that the coupling takes from the gap in r²SCAN on this structure."], "on_the_method": {"known_error": "In our tests on 13 compounds of Ru, Rh or Os without moments, to which it gave under 2.3 eV, HSE06's gap was always wider than the measured one, by 0.35 eV on average."}}, "run_times": {"this_property": ["HSE06 single point with band energies (44 atoms, 18 k-points, bands at 6 k-points): 42 s on 32 vCPUs (AMD EPYC).", "r²SCAN single point, 2 runs (44 atoms): 12 s (24 k-points) and 27 s (72 k-points) on 16 vCPUs (AMD EPYC).", "r²SCAN single point with band energies, 2 runs (44 atoms, 24 k-points): 12 s (bands at 14 k-points) and 27 s (bands at 54 k-points) on 16 vCPUs (AMD EPYC).", "r²SCAN+SOC single point with band energies (44 atoms, 24 k-points, with a search for the band edges over many further k-points): 41 s on 16 vCPUs (AMD EPYC).", "Together these used 54 vCPU-minutes.", "Of these, the runs added for a study of the band edges with spin–orbit coupling (methods run: r²SCAN, r²SCAN+SOC) used 32 vCPU-minutes.", "A calculation may also rest on runs that weren't added for it."]}}